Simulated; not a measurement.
{"formula": "As2S3", "space_group": "P-1", "property": "point defect", "of": {"defect": "N on S's site", "site": ["S", "2i", 0.311, 0.7761, 0.6228]}, "method": {"name": "r²SCAN+rVV10 supercell at one k-point, searched from several starting structures in PBEsol, corrected for its size, and set against HSE06's band edges", "program": "VASP 6.6.1, with our DFT code for the band edges and the permittivity, and pydefect 0.10.1 for the correction", "known_error": "Twenty-four acceptors' levels were 0.26 eV from measured ones on average, and mostly too deep; formation energies were 0.5 eV off for Schottky and Frenkel pairs, nearly all in halides, and a like calculation of neutral oxygen vacancies was 0.8 eV off."}, "notes": ["Only the nearest neighbours are listed, so longer bonds may be left out.", "The remaining notes are on the crystal's structure and ground state.", "A real form can lie above another if it is made at high pressure or temperature. DFT can also misrank two forms, as r²SCAN puts rutile above anatase, and hcp Co above bcc.", "The gap in r²SCAN+rVV10 is typically 20 to 30% too narrow, by our tests."], "caution": "Some of these results are doubtful; see the notes after them.", "values": {"stable_charges": null, "transition_levels": null, "formation_energy_with_fermi_level_at_valence_band_top_eV": null, "formation_energy_with_fermi_level_in_mid_gap_eV": null}, "structure": {"cell": {"a": 5.759, "b": 8.807, "c": 10.266, "alpha": 77.9, "beta": 76.19, "gamma": 89.85}, "sites": [["As", "2i", 0.0648, 0.1369, 0.3318], ["As", "2i", 0.1881, 0.8271, 0.1626], ["As", "2i", 0.3766, 0.6764, 0.8339], ["As", "2i", 0.3911, 0.3616, 0.6723], ["S", "2i", 0.0543, 0.2759, 0.6262], ["S", "2i", 0.0985, 0.0804, 0.1213], ["S", "2i", 0.2475, 0.4236, 0.881], ["S", "2i", 0.2427, 0.3802, 0.2523], ["S", "2i", 0.311, 0.7761, 0.6228], ["S", "2i", 0.4986, 0.1182, 0.7556]], "relaxed_in": "r²SCAN+rVV10", "starting_structure": "a measured one from the Crystallography Open Database"}, "ground_state": {"method": "r²SCAN+rVV10", "program": "our DFT code", "energy_above_hull_meV_per_atom": 6, "magnetic_order": "none"}, "notes_on_the_results": {"notes": ["Charges from +1 to −1 were calculated, in a supercell of 60 atoms whose images lie 10.5 Å apart. There, at one mean-value k-point, away from Γ, VASP relaxed nine defect structures with PBEsol, and then, with r²SCAN+rVV10, the best at each charge that the defect held. A relaxation stops, often at its first step in the second functional, once it is predicted to gain under 4 meV more in the first or 8 meV in the second, and that gain is counted. One that runs out of steps may have up to 50 meV left. The size correction (after Kumagai and Oba) uses a static permittivity of 5.6 to 9.5 by axis. Of three sites it is on the one that is lowest at a charge of −1, by 0.07 and 0.14 eV in PBEsol. Its other charges were started only there, and on another site its levels may differ. Of the six sites that S has, only three were calculated.", "The band edges are HSE06's, by our DFT code, 2.6 eV apart. Aligned by the mean electrostatic potential, HSE06's valence-band top lies 0.31 eV below r²SCAN+rVV10's, and its conduction-band bottom 0.30 eV above r²SCAN+rVV10's, whose gap is 2.03 eV with the supercell's settings. Unless it is said below, a deep level stays put while those edges move, so its depth changes by that edge's shift.", "The defect's levels aren't settled, since at a charge of +1 the whole cell rearranged. Started from the same rearrangement, the perfect supercell gains nothing that matters in PBEsol, so the rearrangement is the defect's own, and reaches too far for this cell.", "The study goes on without counting those runs of the defect, so none of the numbers below is settled. As the Fermi level rises through the gap, the defect's charge goes from 0 to −1. (0/−1) lies 0.70 eV above the valence-band top and 1.94 eV below the conduction-band bottom: its hole traps itself on a single N (one with 2 As neighbours). That comes from the closed shell's own orbital, counted from the band edge, which avoids the self-interaction that spreads such a carrier. This level moves with that edge, so HSE06's shift is no part of its depth. A missing state could only deepen the acceptor level.", "At a charge of −1, it has 2 As at 1.77 to 1.80 Å, where S had 2 As at 2.28 Å, and lies 0.4 Å off the site. At a charge of 0 the defect has the trapped hole. 46% of its orbital is on one N, with 31% in all on two S and 8% on one As nearby. The N's 2 bonds to As, of 1.77 to 1.80 Å, lengthen by 0.04 Å. The N moves 0.27 Å relative to those neighbours.", "Formation energy, not settled: 2.49 eV with the Fermi level in mid-gap (3.11 eV at the valence-band top and 1.17 eV at the conduction-band bottom), under the conditions of growth that favour the defect most, with chemical potentials, counted from the elements at 0 K, of −1.03 eV for N and −0.18 eV for S, in equilibrium with N₂ gas at 1000 K and 1 bar and solid As₄S₄ from the Materials Project.", "At a charge of 0 the defect can capture an electron from the conduction-band bottom, which frees 1.94 eV. Its luminescence isn't settled, since its levels aren't, so these numbers are only for information. The atoms then move, by 3.6 amu^½ Å in mass-weighted distance, and give 0.46 eV to phonons, so the emission peaks at 1.48 eV. Of that relaxation, 0.07 eV is the correction for the cell's size, mostly for the ions' polarisation beyond it. The motion and its forces are only those within the cell. By the forces that set off that motion, the phonons' mean energy is 36 meV, and so the Huang–Rhys factor is 13. That makes the band 0.30 eV wide at half its height in the cold, and 0.39 eV at 300 K. The two states' parabolas cross 1.2 eV up, which is the classical barrier to capture without light. Any error in HSE06's gap passes into these energies.", "At a charge of +1 at least one starting structure didn't settle, or rearranged the whole cell, and is left out.", "These further numbers aren't settled. Another state at a charge of +1 isn't counted, since the whole cell rearranged. If it is counted, then by r²SCAN+rVV10's own states, at +1, 0 and −1, without the trapped one, (+1/0) lies 0.32 eV above the valence-band top.", "The test by which the rearrangement is called the defect's own counts from a perfect supercell that had already rearranged with no defect. By PBEsol, that cell's atoms had moved by 0.23 Å in the root mean square, and it had fallen by 0.14 eV (2 meV per atom). So at the search's rough settings the crystal itself isn't stable, and the rearrangement may not be the defect's own.", "The remaining notes are on the crystal's structure and ground state.", "The crystal lies 6 meV per atom above another structure of this formula, a measured one (COD 9008211) in space group P2_1/c."]}, "run_times": {"this_property": ["Our DFT code, r²SCAN single point (20 atoms, 24 k-points): 14 s on 4 vCPUs (AMD EPYC).", "Our DFT code, r²SCAN single point (20 atoms, 84 k-points): 11 s on 16 vCPUs (AMD EPYC).", "Our DFT code, r²SCAN single point with band energies, 4 runs (20 atoms): from 8 s (24 k-points, bands at 30 k-points) to 17 s (24 k-points, bands at 85 k-points) on 16 vCPUs (AMD EPYC), summing to 44 s.", "Our DFT code, HSE06 single point with band energies (20 atoms, 24 k-points, bands at 3 k-points): 2.2 min on 32 vCPUs (AMD EPYC).", "Our DFT code, r²SCAN DFPT Γ-point phonons, permittivity and Born charges with their ground state (20 atoms, 36 k-points, further k-points of its own for the field's response): 1.7 min on 16 vCPUs (AMD EPYC).", "pydefect, finite-size charge corrections, 18 runs: 2 to 3 s each on 4 vCPUs (Intel Xeon), summing to 43 s.", "Its runs, timed or not, include those on the perfect crystal, and any on an element, but not those behind its hull of competing phases."]}}